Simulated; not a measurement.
{"formula": "LaMg2SnSi", "space_group": "I4mm", "property": "optical response and colour of a metal", "method": {"name": "r²SCAN", "program": "dft", "known_error": "In our tests on 21 metals, its reflectance near 633 nm missed the measured one by 4 percentage points in the median, but by 19 to 28 in copper, TiN and AuAl₂, and in an earlier test by 38 in VN."}, "notes": ["The spectrum is that of independent particles, without local fields or spin–orbit coupling. The free electrons' damping isn't calculated, but taken as 0.1 eV. The transitions between bands are smeared by 0.1 eV, and their lifetimes, which would smooth peaks and dips, are left out.", "A reflectance is a flat surface's at normal incidence, and the colour is that of its mirror reflection in daylight. They and ε are means over polarisations. The film is free-standing and has that mean ε, and the sunlight is AM1.5G. The sphere is far smaller than the wavelength, and a value for a range is a mean over photon energy. The dip is the lowest clear local minimum from 390 to 750 nm, and its place is only rough.", "r²SCAN misplaces the f levels of La, so the transitions from or to them are unreliable.", "The lowest plasmon is taken as the first energy at which ε₁ rises through zero with an ε₂ under 2, or under 5 if that zero is sharp. The strongest peak of energy loss can lie far higher. Over 8 eV ε₁ often grazes zero, so the plasmon can be many eV wide, and another zero could have counted. Its energy hasn't been tested against measurement."], "values": {"unscreened_plasma_energy_of_free_electrons_eV": 4.42, "least_unscreened_plasma_energy_over_polarisations_eV": 3.4, "polarisation_of_plasmon_and_onset": "along c", "lowest_plasmon_eV": 12.99, "interband_onset_eV": null, "reflectance_percent": {"450 nm": 48, "550 nm": 50, "633 nm": 54, "650 nm": 54}, "permittivity_at_633_nm": {"ε1": 1.5, "ε2": 20}, "dip_in_reflectance": {"wavelength_nm": 480, "reflectance_percent": 47}, "interband_ε2": {"0.5 eV": 33, "0.75 eV": 33, "1 eV": 20, "1.25 eV": 13, "1.5 eV": 16, "2 eV": 19, "3 eV": 15, "5 eV": 8.3}, "colour_CIELAB": {"L*": 76, "a*": 3, "b*": 2, "C*": 4}, "sunlight_absorbed_by_an_opaque_piece_percent": 45, "daylight_through_a_10_nm_film_percent": 27, "width_of_hyperbolic_range_eV": 0.0, "absorption_of_a_small_sphere_in_water_um2_per_um3": {"400 to 700 nm": 15, "700 to 1350 nm": 5.7}, "mean_interband_ε2_from_800_to_2500_nm": 23}, "structure": {"cell": {"a": 4.459, "c": 12.142}, "sites": [["La", "2a", 0, 0, 0], ["Mg", "4b", 0, 0.5, 0.2367], ["Sn", "2a", 0, 0, 0.3882], ["Si", "2a", 0, 0, 0.6074]], "relaxed_in": "r²SCAN", "starting_structure": "a calculated one from the Open Quantum Materials Database"}, "ground_state": {"method": "r²SCAN", "program": "dft", "energy_above_hull_meV_per_atom": 56, "magnetic_order": "none"}, "notes_on_the_results": {"notes": ["The free electrons' plasma energy is 4.42 eV (3.4 across c and 6.0 along c). The plasmon is given for light polarised along c, where the crystal conducts best. With the transitions between bands, the lowest plasmon lies at 12.99 eV, where that polarisation's ε₁ rises through zero and ε₂, with the free electrons' part, is 0.15.", "Up to 8 eV, the mean ε₂ of the transitions between bands has a local peak of 20 at 1.9 eV. For light polarised along c, the ε₂ of the transitions between bands is already over 1 at 0.3 eV, the lowest energy that is looked at, so no onset is given. A clear window, in which it stays under 1 just above the plasmon, is looked for only where the plasmon lies under 5 eV.", "At 633 nm, by axis, ε is 5.2 + 23i across c and −5.8 + 14i along c. Depending on the polarisation, it reflects 53% across c and 58% along c, a contrast of 5 points.", "The absorption of a small sphere of it in water has no strong, clear peak between 0.5 and 5 eV, but rises to 61 μm² per μm³ by 5 eV. The sphere's plasmon needs ε₁ near −3.5 and a small ε₂.", "From 0.99 eV to 3.49 eV, ε₁ is negative for one polarisation and positive for another. But to count as hyperbolic it has to be larger in size than ε₂ in both, and no such range is 0.05 eV wide. Within that stretch it comes nearest at 1.40 eV, where ε is 11 + 14i across c and −16 + 17i along c."]}, "run_times": {"this_property": ["r²SCAN single point with independent-particle optics (5 atoms, 512 k-points, 73 bands, k·p interpolation between the k-points): 35 s on 4 vCPUs (AMD EPYC)."]}}